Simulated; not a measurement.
{"formula": "CrMnAl", "space_group": "P3m1", "property": "altermagnetism and spin splitting", "method": {"name": "r²SCAN", "program": "dft", "known_error": "Its classing of a given order agreed with a second analysis for all 137 antiferromagnets in our tests, so it is as sure as the calculated order and structure."}, "notes": ["In the calculated order, spins are opposed in all of the Cr–Mn pairs at 2.52 Å and in all of the Cr–Cr pairs at 2.67 Å. The real crystal's pattern can be another.", "The remaining notes are on the crystal's structure and ground state.", "r²SCAN puts the magnetic metals Cr, Fe and Co too low in energy beside many of their compounds, so one that has been made can seem unstable, most of all where that element is among its competing phases.", "r²SCAN can give a metal moments that are too large, or that the real one lacks, and can choose the wrong order.", "r²SCAN's large moments on Cr or Mn made several metals' volumes over 5% too large in our tests."], "values": {"is_altermagnet": false, "largest_spin_moment_within_a_sphere_μB": 3.39}, "structure": {"cell": {"a": 4.285, "c": 2.665}, "sites": [["Cr", "1a", 0, 0, 0], ["Mn", "1b", "1/3", "2/3", 0.1858], ["Al", "1c", "2/3", "1/3", 0.5763]], "relaxed_in": "r²SCAN", "starting_structure": "a calculated one from the Alexandria database"}, "ground_state": {"method": "r²SCAN", "program": "dft", "energy_above_hull_meV_per_atom": 27, "magnetic_order": "antiferromagnetic"}, "notes_on_the_results": {"notes": ["It isn't an altermagnet, since a translation takes one spin's atoms to the other's, which makes the two spins' bands the same at every k-point. None of the orders that were searched is one."]}}